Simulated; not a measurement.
{"formula": "Ni2PdPt5", "space_group": "P1", "property": "band gap", "method": {"name": "HSE06, without phonons or spin–orbit coupling", "program": "dft", "known_error": "In our tests HSE06 closed several narrow gaps, of up to 0.3 eV, and an optical one of 0.75 eV. A zero can also be false where the real crystal has a lower symmetry."}, "notes": ["The remaining notes are on the crystal's structure and ground state.", "r²SCAN can give a metal moments that are too large, or that the real one lacks, and can choose the wrong order."], "structure": {"cell": {"a": 4.687, "b": 5.264, "c": 5.445, "alpha": 104.92, "beta": 90.01, "gamma": 116.21}, "sites": [["Ni", "1a", 0, 0, 0], ["Ni", "1a", 0.0035, 0.0019, 0.4957], ["Pd", "1a", 0.0791, 0.4911, 0.8705], ["Pt", "1a", 0.0798, 0.4946, 0.3716], ["Pt", "1a", 0.4866, 0.0029, 0.7488], ["Pt", "1a", 0.4963, 0.0035, 0.249], ["Pt", "1a", 0.5862, 0.508, 0.1252], ["Pt", "1a", 0.5907, 0.5154, 0.6262]], "relaxed_in": "r²SCAN", "starting_structure": "a calculated one from the Alexandria database"}, "values": {"band_gap_eV": 0.0}, "ground_state": {"method": "r²SCAN", "program": "dft", "energy_above_hull_meV_per_atom": 89, "band_gap_eV": 0.0, "band_gap_with_spin_orbit_eV": 0.0, "magnetic_order": "ferromagnetic"}, "notes_on_the_results": {"notes": ["Neither spin has a gap at the Fermi level in HSE06."]}, "run_times": {"this_property": ["HSE06 single point with band energies (8 atoms, 140 k-points, bands at 17 k-points, spin-polarised): 2.6 min on 16 vCPUs (AMD EPYC).", "HSE06 single point (8 atoms, 140 k-points, spin-polarised): 1.8 min on 16 vCPUs (AMD EPYC).", "Together these used 71 vCPU-minutes."]}}